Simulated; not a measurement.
{"formula": "Ce2Pt2Cd", "space_group": "P4/mbm", "property": "a calculation that gave no result", "of": {"calculation": "a slab", "settings": {"faces": 3, "most_electrons": 2100, "hybrid_electrons": 1200, "states": true, "thickness": 12, "hybrid": false}, "face": "(1 0 0)", "cut": "1 of 2"}, "method": {"name": "a slab, for the crystal as relaxed in r²SCAN", "program": "dft"}, "notes": ["The remaining notes are on the crystal's structure and ground state.", "r²SCAN leaves the 4f electron of trivalent Ce at the Fermi level, which can make an insulator a metal. A partly filled 4f shell has several states in r²SCAN, and a calculation can end in one that is up to 0.1 eV per atom above the lowest.", "r²SCAN can give a metal moments that are too large, or that the real one lacks, and can choose the wrong order."], "caution": "Some of these results are doubtful; see the notes after them.", "structure": {"cell": {"a": 7.837, "c": 3.839}, "sites": [["Ce", "4g", 0.1709, 0.6709, 0], ["Pt", "4h", 0.3678, 0.8678, 0.5], ["Cd", "2b", 0, 0, 0.5]], "relaxed_in": "r²SCAN", "starting_structure": "a calculated one from the Materials Project"}, "ground_state": {"method": "r²SCAN", "program": "dft", "energy_above_hull_meV_per_atom": 0, "magnetic_order": "antiferromagnetic", "kind_of_order_is_decided_in_this_method": false}, "notes_on_the_results": {"notes": ["Those differ slightly, which adds to the error of any difference between the runs, and can by itself fail a check.", "The slab of (1 0 0) gave no values. A run needed more time or memory than it was given.", "The remaining notes are on the crystal's structure and ground state.", "The magnetic order is undecided, since the lowest states are too close to rank with confidence.", "In its magnetic order, a distortion shifts atoms by up to 0.01 Å, which is averaged out in the structure that is given."]}, "run_times": {"this_calculation": ["The learned potential PET-OMat, first guess at the structure, which DFT may not use (20 atoms): 10 s on 4 vCPUs (Intel Xeon).", "The learned potential PET-OMat, screening and relaxations of candidate slabs, 4 runs (at most 96 atoms): from 46 s (1 face) to 4.4 min (9 faces) on 16 vCPUs, summing to 7.1 min.", "r²SCAN relaxation in a fixed cell, with its SCF unconverged, 7 runs (40 atoms, spin-polarised, cell with vacuum): from 54 min (25 k-points) to 82 min (20 k-points) on 16 vCPUs, summing to 7.3 h.", "r²SCAN relaxation in a fixed cell (40 atoms, 20 k-points, spin-polarised, cell with vacuum, 5 steps): 3.0 h on 32 vCPUs (AMD EPYC).", "r²SCAN single point, with its SCF unconverged (40 atoms, 35 k-points, spin-polarised, cell with vacuum): 1.7 h on 16 vCPUs (AMD EPYC).", "r²SCAN single point (40 atoms, 35 k-points, spin-polarised, cell with vacuum): 4.7 h on 32 vCPUs (Intel Xeon).", "r²SCAN single point, 2 runs (spin-polarised): 6.2 min (20 atoms, 420 k-points) and 35 min (40 atoms, 35 k-points, cell with vacuum) on 16 vCPUs (AMD EPYC).", "r²SCAN relaxation in a fixed cell (40 atoms, 20 k-points, spin-polarised, cell with vacuum, 11 steps): 30 min on 16 vCPUs (AMD EPYC).", "r²SCAN relaxation in a fixed cell, unfinished, 2 runs (40 atoms, 25 k-points, spin-polarised, cell with vacuum): 5.0 h each on 32 vCPUs (AMD EPYC).", "r²SCAN relaxation in a fixed cell, out of memory, 2 runs (40 atoms, 20 k-points, spin-polarised, cell with vacuum): 2 s each on 32 vCPUs (AMD EPYC).", "Together these used 731 vCPU-hours."]}}